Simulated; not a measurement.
{"formula": "C7H8N6O2S", "space_group": "P-1", "property": "orbital make-up of the electronic states", "method": {"name": "r²SCAN+rVV10, with Löwdin's projections of the states", "program": "our DFT code", "known_error": "In our tests on 61 crystals, our DFT code and VASP agreed within 0.05 eV on a centre and 1 point on a share nine times in ten, but another choice of orbitals often changes a share by 10 to 60% of itself, and typically moves a centre by 0.1 eV, or by 0.3 for an early metal's d and 0.7 for a metal's p."}, "notes": ["Our DFT code projects the states on free atoms' orbitals, made orthogonal by Löwdin's method, and our own script averages over energy, so counts and shares are approximate.", "A shell's centre is the mean energy of the middle 80% of its filled states, over all its element's atoms, and its marks are the means around their 10% and 90% points. Its count includes its share of the bonds, so a formally empty shell has one too.", "What a shell has below the lowest energy that is counted, as in the 2s bands of N, O and F, is left out, so its count can be short.", "Energies are from the valence-band top, and states are counted down to −12 eV. A shell may have gaps between its marks, so its centre is a mean and needn't be a level. Weight in a distant band can pull a mark far out, and the centre too.", "The shares of the highest filled and the lowest empty state are means over any states that are degenerate with them. Those within 0.3 eV can differ, since a flatter band nearby can outweigh that state.", "The rest of the states lies in shells that aren't named, such as most elements' outer s, or in no orbital, as between the atoms."], "caution": "The crystal's structure or ground state is in some doubt; see the notes after the results.", "values": {"filled_shells": {"C 2p": {"electrons_per_atom": 2.5, "centre_eV": -5.68, "lower_mark_eV": -9.5, "upper_mark_eV": -1.5}, "H 1s": {"electrons_per_atom": 0.6, "centre_eV": -6.18, "lower_mark_eV": -9.3, "upper_mark_eV": -3.9}, "O 2p": {"electrons_per_atom": 4.4, "centre_eV": -3.87, "lower_mark_eV": -8.8, "upper_mark_eV": -1.7}, "N 2p": {"electrons_per_atom": 3.2, "centre_eV": -5.16, "lower_mark_eV": -9.8, "upper_mark_eV": -1.1}, "S 3p": {"electrons_per_atom": 3.9, "centre_eV": -3.63, "lower_mark_eV": -8.0, "upper_mark_eV": -1.5}}, "shares_within_0.3_eV_of_the_valence_band_top_percent": {"N 2p": 69, "C 2p": 21, "S 3p": 7, "H 1s": 1, "the rest": 2}, "shares_within_0.3_eV_of_the_conduction_band_bottom_percent": {"O 2p": 43, "N 2p": 35, "C 2p": 18, "H 1s": 1, "the rest": 3}, "shares_of_the_highest_filled_state_percent": {"N 2p": 69, "C 2p": 22, "S 3p": 5, "H 1s": 1, "O 2p": 1, "the rest": 2}, "shares_of_the_lowest_empty_state_percent": {"O 2p": 42, "N 2p": 36, "C 2p": 19, "H 1s": 1, "the rest": 3}}, "structure": {"cell": {"a": 7.248, "b": 8.277, "c": 8.324, "alpha": 101.28, "beta": 95.31, "gamma": 102.84}, "sites": [["C", "2i", 0.0114, 0.2242, 0.4032], ["C", "2i", 0.1982, 0.3462, 0.4057], ["C", "2i", 0.2051, 0.5003, 0.1762], ["C", "2i", 0.256, 0.4667, 0.0205], ["C", "2i", 0.2693, 0.0038, 0.6318], ["C", "2i", 0.3044, 0.2628, 0.1253], ["C", "2i", 0.3654, 0.1107, 0.1544], ["H", "2i", 0.1507, 0.6002, 0.2446], ["H", "2i", 0.1939, 0.469, 0.4797], ["H", "2i", 0.3165, 0.3054, 0.4631], ["H", "2i", 0.2801, -0.0039, 0.0679], ["H", "2i", 0.3537, 0.0933, 0.2798], ["H", "2i", 0.4042, 0.2348, 0.7747], ["H", "2i", 0.5148, 0.1244, 0.1359], ["H", "2i", 0.4701, 0.851, 0.3834], ["O", "2i", 0.2054, 0.7037, 0.944], ["O", "2i", 0.3004, 0.5195, 0.7672], ["N", "2i", 0.1111, 0.7405, 0.5001], ["N", "2i", 0.2362, 0.3689, 0.2413], ["N", "2i", 0.2538, 0.569, 0.9033], ["N", "2i", 0.2706, 0.8684, 0.5172], ["N", "2i", 0.3161, 0.3208, 0.989], ["N", "2i", 0.4084, 0.1467, 0.6716], ["S", "2i", 0.0616, 0.9789, 0.7247]], "relaxed_in": "r²SCAN+rVV10", "starting_structure": "a measured one from the Crystallography Open Database"}, "ground_state": {"method": "r²SCAN+rVV10", "program": "our DFT code", "energy_above_hull_meV_per_atom": 335, "magnetic_order": "none"}, "notes_on_the_results": {"notes": ["The remaining notes are on the crystal's structure and ground state.", "Its volume ends 7% smaller and its cell's a ends 7% shorter than in the measured structure from which it began. The calculation leaves out thermal and zero-point expansion.", "In our tests on crystals of molecules, so narrow a gap in r²SCAN+rVV10 was typically 25 to 40% narrower than HSE06's, which may itself be too narrow."]}, "run_times": {"this_property": ["Our DFT code, r²SCAN+rVV10 single point with density of states (48 atoms, 48 k-points, 392-point k-mesh for the density of states): 68 s on 16 vCPUs (AMD EPYC)."]}}